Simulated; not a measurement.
{"material": "amorphous Ta₂Ti₂O₉ on 4H-SiC", "family": "amorphous insulators on GaN and silicon carbide", "design": {"channel": "4H-SiC", "host": "Ti", "guest": "Ta", "share": 0.5, "nitrogen": 0}, "what": "one periodic stack of amorphous Ta₂Ti₂O₉ and 4H-SiC(0001), with two interfaces", "formula": "Ta14Ti14C120H24O75Si120", "method": "Quenched from the melt with the learned potential PET-MAD, and partly relaxed in r²SCAN with the channel's inner planes held. The barriers use this stack's line-up, HSE06 edges for the channel, and dielectric-dependent PBE0 edges for the vibrating glass. The channel is two mirrored halves, whose backs are capped with hydrogen and face each other across a gap.", "check_against_measurements": {"summary": "Barriers for holes were compared with 18 photoemission values from three groups, mostly of simple oxides on GaN. A change of insulator within one group's values was 0.63 eV off, against 1.03 eV for predicting no change, but among the metal oxides alone it was hardly better than predicting no change. Barriers for electrons failed the same check (1.6 eV off, no better than no change), and oxynitrides, the interface's own dipole and the other properties are unchecked.", "properties": {"barrier for holes": {"bar": "missed, with an error in a change of 0.63 eV, where 0.5 was allowed and predicting no change gives 1.03", "least_change_taken_as_resolved": "0.65 eV"}}, "failed": {"barrier for electrons": "an error in a change of 1.63 eV, against a bar of 0.50 and 1.60 for predicting no change"}}, "known_limit": "Against 12 measured cases on GaN and SiC, ten of this method's conduction edges were within about 0.8 eV, as often high as low. MgO's was about 3 eV too low, and that of an oxide of Al and Ti 1.5 eV too high. So a change in the barrier for electrons between insulators was no better than predicting none.", "caveats": ["By our own rule, a cell is partly crystallised if its cations' strongest Bragg peak is over half a perfect crystal's. Glassy ones have 0.15 to 0.4 of it, and some lie between.", "The hybrid's gaps of these glasses can miss those of real films by about 2 eV either way. Silica's is 9.9 eV against a measured 8.9 (Afanas'ev and Stesmans, 2000), and MgO's barriers on GaN are 2.3 eV for holes and 0.1 for electrons, against a measured 1.2 and 2.8 (Supardan and colleagues, 2019)."], "quench_ps": 13.8, "partly_crystallised": false, "strongest_bragg_peak_of_the_cations": 0.268, "barriers_ev": {"electrons": 0.083, "holes": 1.934}, "r2scan_gap_at_one_k_point_ev": 1.998, "largest_force_left_ev_angstrom": 0.261, "structure_from_learned_potential": {"lattice_angstrom": [[9.228, 5.328, 0.0], [-9.228, 5.328, 0.0], [0.0, 0.0, 44.836]], "sites_fractional": [["Si", 0.9986, 0.4994, 0.61], ["Si", 0.1674, 0.84, 0.6089], ["Si", 0.9966, 0.9992, 0.6111], ["Si", 0.1651, 0.3353, 0.6118], ["Si", 0.3279, 0.671, 0.6153], ["Si", 0.3381, 0.1734, 0.6098], ["Si", 0.5027, 0.5029, 0.6123], ["Si", 0.6678, 0.8382, 0.6122], ["Si", 0.499, 0.0038, 0.6098], ["Si", 0.6663, 0.3361, 0.6109], ["Si", 0.8383, 0.6713, 0.6115], ["Si", 0.8343, 0.1673, 0.6107], ["C", 0.1654, 0.6694, 0.5977], ["C", 0.3342, 0.0049, 0.5954], ["C", 0.1665, 0.1681, 0.5982], ["C", 0.3344, 0.505, 0.5997], ["C", 0.4978, 0.8334, 0.5987], ["C", 0.5022, 0.3387, 0.5962], ["C", 0.6686, 0.6703, 0.5987], ["C", 0.8326, 0.0016, 0.5966], ["C", 0.6685, 0.1698, 0.5974], ["C", 0.8331, 0.5022, 0.5973], ["C", 1.0, 0.8364, 0.596], ["C", 0.9996, 0.3337, 0.5962], ["Si", 0.1669, 0.6669, 0.5553], ["Si", 0.3334, 0.001, 0.5543], ["Si", 0.1664, 0.1668, 0.5555], ["Si", 0.3336, 0.5014, 0.5563], ["Si", 0.4991, 0.8324, 0.5559], ["Si", 0.5004, 0.3344, 0.5547], ["Si", 0.6669, 0.6673, 0.5558], ["Si", 0.8331, 0.0002, 0.555], ["Si", 0.6672, 0.1673, 0.5551], ["Si", 0.8331, 0.5004, 0.5551], ["Si", 0.9997, 0.8338, 0.5546], ["Si", 0.9998, 0.333, 0.5548], ["C", 0.1667, 0.5, 0.5411], ["C", 0.3333, 0.8333, 0.5411], ["C", 0.1667, 1.0, 0.5411], ["C", 0.3333, 0.3333, 0.5411], ["C", 0.5, 0.6667, 0.5411], ["C", 0.5, 0.1667, 0.5411], ["C", 0.6667, 0.5, 0.5411], ["C", 0.8333, 0.8333, 0.5411], ["C", 0.6667, 1.0, 0.5411], ["C", 0.8333, 0.3333, 0.5411], ["C", 0.0, 0.6667, 0.5411], ["C", 0.0, 0.1667, 0.5411], ["Si", 0.1667, 0.5, 0.4989], ["Si", 0.3333, 0.8333, 0.4989], ["Si", 0.1667, 1.0, 0.4989], ["Si", 0.3333, 0.3333, 0.4989], ["Si", 0.5, 0.6667, 0.4989], ["Si", 0.5, 0.1667, 0.4989], ["Si", 0.6667, 0.5, 0.4989], ["Si", 0.8333, 0.8333, 0.4989], ["Si", 0.6667, 1.0, 0.4989], ["Si", 0.8333, 0.3333, 0.4989], ["Si", 0.0, 0.6667, 0.4989], ["Si", 0.0, 0.1667, 0.4989], ["C", 0.1667, 0.6667, 0.4848], ["C", 0.3333, 0.0, 0.4848], ["C", 0.1667, 0.1667, 0.4848], ["C", 0.3333, 0.5, 0.4848], ["C", 0.5, 0.8333, 0.4848], ["C", 0.5, 0.3333, 0.4848], ["C", 0.6667, 0.6667, 0.4848], ["C", 0.8333, 0.0, 0.4848], ["C", 0.6667, 0.1667, 0.4848], ["C", 0.8333, 0.5, 0.4848], ["C", 0.0, 0.8333, 0.4848], ["C", 0.0, 0.3333, 0.4848], ["Si", 0.1667, 0.6667, 0.4427], ["Si", 0.3333, 0.0, 0.4427], ["Si", 0.1667, 0.1667, 0.4427], ["Si", 0.3333, 0.5, 0.4427], ["Si", 0.5, 0.8333, 0.4427], ["Si", 0.5, 0.3333, 0.4427], ["Si", 0.6667, 0.6667, 0.4427], ["Si", 0.8333, 0.0, 0.4427], ["Si", 0.6667, 0.1667, 0.4427], ["Si", 0.8333, 0.5, 0.4427], ["Si", 0.0, 0.8333, 0.4427], ["Si", 0.0, 0.3333, 0.4427], ["C", 1.0, 0.5, 0.4288], ["C", 0.1667, 0.8333, 0.4288], ["C", 0.0, 0.0, 0.4288], ["C", 0.1667, 0.3333, 0.4288], ["C", 0.3333, 0.6667, 0.4288], ["C", 0.3333, 0.1667, 0.4288], ["C", 0.5, 0.5, 0.4288], ["C", 0.6667, 0.8333, 0.4288], ["C", 0.5, 1.0, 0.4288], ["C", 0.6667, 0.3333, 0.4288], ["C", 0.8333, 0.6667, 0.4288], ["C", 0.8333, 0.1667, 0.4288], ["Si", 1.0, 0.5, 0.3866], ["Si", 0.1667, 0.8333, 0.3866], ["Si", 0.0, 0.0, 0.3866], ["Si", 0.1667, 0.3333, 0.3866], ["Si", 0.3333, 0.6667, 0.3866], ["Si", 0.3333, 0.1667, 0.3866], ["Si", 0.5, 0.5, 0.3866], ["Si", 0.6667, 0.8333, 0.3866], ["Si", 0.5, 1.0, 0.3866], ["Si", 0.6667, 0.3333, 0.3866], ["Si", 0.8333, 0.6667, 0.3866], ["Si", 0.8333, 0.1667, 0.3866], ["C", 0.1667, 0.6667, 0.3725], ["C", 0.3333, 0.0, 0.3725], ["C", 0.1667, 0.1667, 0.3725], ["C", 0.3333, 0.5, 0.3725], ["C", 0.5, 0.8333, 0.3725], ["C", 0.5, 0.3333, 0.3725], ["C", 0.6667, 0.6667, 0.3725], ["C", 0.8333, 0.0, 0.3725], ["C", 0.6667, 0.1667, 0.3725], ["C", 0.8333, 0.5, 0.3725], ["C", 0.0, 0.8333, 0.3725], ["C", 0.0, 0.3333, 0.3725], ["H", 0.1667, 0.6667, 0.3486], ["H", 0.3333, 0.0, 0.3486], ["H", 0.1667, 0.1667, 0.3486], ["H", 0.3333, 0.5, 0.3486], ["H", 0.5, 0.8333, 0.3486], ["H", 0.5, 0.3333, 0.3486], ["H", 0.6667, 0.6667, 0.3486], ["H", 0.8333, 0.0, 0.3486], ["H", 0.6667, 0.1667, 0.3486], ["H", 0.8333, 0.5, 0.3486], ["H", 0.0, 0.8333, 0.3486], ["H", 0.0, 0.3333, 0.3486], ["Si", 0.9997, 0.5014, 0.0016], ["Si", 0.164, 0.8301, 0.998], ["Si", 0.0041, 0.0058, 0.9988], ["Si", 0.1671, 0.3345, 0.0018], ["Si", 0.3378, 0.6667, 0.0006], ["Si", 0.3322, 0.1699, 0.9995], ["Si", 0.4982, 0.4982, 0.0024], ["Si", 0.6663, 0.8369, 0.0001], ["Si", 0.4984, 0.9992, 0.9992], ["Si", 0.6677, 0.3396, 0.9989], ["Si", 0.8323, 0.668, 0.0012], ["Si", 0.8341, 0.1712, 0.0003], ["C", 0.1697, 0.6683, 0.0137], ["C", 0.331, 0.0001, 0.0119], ["C", 0.1672, 0.1676, 0.0149], ["C", 0.3332, 0.5004, 0.0154], ["C", 0.5006, 0.8357, 0.0146], ["C", 0.4998, 0.3321, 0.0144], ["C", 0.6654, 0.6692, 0.0143], ["C", 0.8355, 0.0029, 0.013], ["C", 0.665, 0.1692, 0.0128], ["C", 0.833, 0.5015, 0.015], ["C", 0.0012, 0.8368, 0.0129], ["C", 0.0001, 0.3351, 0.0147], ["Si", 0.1675, 0.6674, 0.056], ["Si", 0.3326, 0.9998, 0.0553], ["Si", 0.1667, 0.1664, 0.0564], ["Si", 0.3332, 0.5001, 0.0568], ["Si", 0.5001, 0.8338, 0.0563], ["Si", 0.4999, 0.3326, 0.0563], ["Si", 0.6664, 0.6674, 0.0563], ["Si", 0.834, 0.0005, 0.0558], ["Si", 0.6661, 0.1672, 0.0556], ["Si", 0.8329, 0.4998, 0.0565], ["Si", 0.0008, 0.8344, 0.0556], ["Si", 0.9999, 0.3335, 0.0565], ["C", 0.1667, 0.5, 0.0701], ["C", 0.3333, 0.8333, 0.0701], ["C", 0.1667, 1.0, 0.0701], ["C", 0.3333, 0.3333, 0.0701], ["C", 0.5, 0.6667, 0.0701], ["C", 0.5, 0.1667, 0.0701], ["C", 0.6667, 0.5, 0.0701], ["C", 0.8333, 0.8333, 0.0701], ["C", 0.6667, 1.0, 0.0701], ["C", 0.8333, 0.3333, 0.0701], ["C", 0.0, 0.6667, 0.0701], ["C", 0.0, 0.1667, 0.0701], ["Si", 0.1667, 0.5, 0.1123], ["Si", 0.3333, 0.8333, 0.1123], ["Si", 0.1667, 1.0, 0.1123], ["Si", 0.3333, 0.3333, 0.1123], ["Si", 0.5, 0.6667, 0.1123], ["Si", 0.5, 0.1667, 0.1123], ["Si", 0.6667, 0.5, 0.1123], ["Si", 0.8333, 0.8333, 0.1123], ["Si", 0.6667, 1.0, 0.1123], ["Si", 0.8333, 0.3333, 0.1123], ["Si", 0.0, 0.6667, 0.1123], ["Si", 0.0, 0.1667, 0.1123], ["C", 0.1667, 0.6667, 0.1264], ["C", 0.3333, 0.0, 0.1264], ["C", 0.1667, 0.1667, 0.1264], ["C", 0.3333, 0.5, 0.1264], ["C", 0.5, 0.8333, 0.1264], ["C", 0.5, 0.3333, 0.1264], ["C", 0.6667, 0.6667, 0.1264], ["C", 0.8333, 0.0, 0.1264], ["C", 0.6667, 0.1667, 0.1264], ["C", 0.8333, 0.5, 0.1264], ["C", 0.0, 0.8333, 0.1264], ["C", 0.0, 0.3333, 0.1264], ["Si", 0.1667, 0.6667, 0.1685], ["Si", 0.3333, 0.0, 0.1685], ["Si", 0.1667, 0.1667, 0.1685], ["Si", 0.3333, 0.5, 0.1685], ["Si", 0.5, 0.8333, 0.1685], ["Si", 0.5, 0.3333, 0.1685], ["Si", 0.6667, 0.6667, 0.1685], ["Si", 0.8333, 0.0, 0.1685], ["Si", 0.6667, 0.1667, 0.1685], ["Si", 0.8333, 0.5, 0.1685], ["Si", 0.0, 0.8333, 0.1685], ["Si", 0.0, 0.3333, 0.1685], ["C", 1.0, 0.5, 0.1824], ["C", 0.1667, 0.8333, 0.1824], ["C", 0.0, 0.0, 0.1824], ["C", 0.1667, 0.3333, 0.1824], ["C", 0.3333, 0.6667, 0.1824], ["C", 0.3333, 0.1667, 0.1824], ["C", 0.5, 0.5, 0.1824], ["C", 0.6667, 0.8333, 0.1824], ["C", 0.5, 1.0, 0.1824], ["C", 0.6667, 0.3333, 0.1824], ["C", 0.8333, 0.6667, 0.1824], ["C", 0.8333, 0.1667, 0.1824], ["Si", 1.0, 0.5, 0.2246], ["Si", 0.1667, 0.8333, 0.2246], ["Si", 0.0, 0.0, 0.2246], ["Si", 0.1667, 0.3333, 0.2246], ["Si", 0.3333, 0.6667, 0.2246], ["Si", 0.3333, 0.1667, 0.2246], ["Si", 0.5, 0.5, 0.2246], ["Si", 0.6667, 0.8333, 0.2246], ["Si", 0.5, 1.0, 0.2246], ["Si", 0.6667, 0.3333, 0.2246], ["Si", 0.8333, 0.6667, 0.2246], ["Si", 0.8333, 0.1667, 0.2246], ["C", 0.1667, 0.6667, 0.2387], ["C", 0.3333, 0.0, 0.2387], ["C", 0.1667, 0.1667, 0.2387], ["C", 0.3333, 0.5, 0.2387], ["C", 0.5, 0.8333, 0.2387], ["C", 0.5, 0.3333, 0.2387], ["C", 0.6667, 0.6667, 0.2387], ["C", 0.8333, 0.0, 0.2387], ["C", 0.6667, 0.1667, 0.2387], ["C", 0.8333, 0.5, 0.2387], ["C", 0.0, 0.8333, 0.2387], ["C", 0.0, 0.3333, 0.2387], ["H", 0.1667, 0.6667, 0.2626], ["H", 0.3333, 0.0, 0.2626], ["H", 0.1667, 0.1667, 0.2626], ["H", 0.3333, 0.5, 0.2626], ["H", 0.5, 0.8333, 0.2626], ["H", 0.5, 0.3333, 0.2626], ["H", 0.6667, 0.6667, 0.2626], ["H", 0.8333, 0.0, 0.2626], ["H", 0.6667, 0.1667, 0.2626], ["H", 0.8333, 0.5, 0.2626], ["H", 0.0, 0.8333, 0.2626], ["H", 0.0, 0.3333, 0.2626], ["Ta", 0.7668, 0.6096, 0.8016], ["O", 0.9746, 0.9785, 0.6473], ["O", 0.694, 0.2912, 0.8542], ["Ti", 0.8896, 0.4145, 0.844], ["O", 0.74, 0.7691, 0.8031], ["Ta", 0.5951, 0.3976, 0.8582], ["O", 0.4579, 0.7316, 0.91], ["O", 0.1474, 0.8045, 0.9615], ["O", 0.3838, 0.3488, 0.7732], ["O", 0.1471, 0.4808, 0.698], ["O", 0.6704, 0.3632, 0.9625], ["O", 0.2092, 0.337, 0.8138], ["O", 0.9844, 0.4634, 0.7489], ["O", 0.2855, 0.4097, 0.9158], ["Ti", 0.3366, 0.0141, 0.6673], ["O", 0.0234, 0.2167, 0.9146], ["O", 0.1809, 0.0779, 0.7446], ["O", 0.5645, 0.4738, 0.8152], ["O", 0.3536, 0.319, 0.6973], ["O", 0.6656, 0.2209, 0.7428], ["O", 0.1563, 0.3064, 0.741], ["Ti", 0.2238, 0.6925, 0.6894], ["O", 0.6573, 0.3409, 0.6473], ["O", 0.3617, 0.6627, 0.9643], ["O", 0.4882, 0.1665, 0.6943], ["O", 0.1722, 0.3311, 0.9657], ["Ta", 0.1736, 0.1852, 0.938], ["Ti", 0.365, 0.7783, 0.7699], ["Ti", 0.1615, 0.4831, 0.7416], ["O", 0.9924, 0.477, 0.6462], ["Ta", 0.545, 0.048, 0.7175], ["O", 0.1463, 0.3325, 0.6477], ["Ti", 0.8456, 0.1997, 0.9244], ["O", 0.2024, 0.1139, 0.9011], ["O", 0.1578, 0.5995, 0.914], ["Ta", 0.206, 0.0906, 0.857], ["O", 0.3048, 0.678, 0.6514], ["Ta", 0.4717, 0.6676, 0.8675], ["O", 0.8384, 0.1846, 0.9642], ["Ta", 0.2017, 0.1819, 0.7803], ["O", 0.66, 0.8476, 0.9635], ["O", 0.4812, 0.0112, 0.6454], ["Ta", 0.7948, 0.4098, 0.7331], ["O", 0.4931, 0.4866, 0.966], ["Ta", 0.9924, 0.3359, 0.6725], ["O", 0.0026, 0.1305, 0.786], ["Ti", 0.0428, 0.6418, 0.9373], ["Ti", 0.4261, 0.5683, 0.9375], ["O", 0.8847, 0.6098, 0.915], ["O", 0.8255, 0.6599, 0.9655], ["O", 0.3674, 0.8953, 0.6942], ["O", 0.7804, 0.0501, 0.8226], ["Ta", 0.1181, 0.4238, 0.8953], ["Ti", 0.6387, 0.8566, 0.8162], ["O", 0.8431, 0.1643, 0.6479], ["Ti", 0.5571, 0.8915, 0.9371], ["O", 0.7646, 0.5206, 0.7648], ["O", 0.9955, 0.505, 0.9653], ["Ta", 0.172, 0.1772, 0.7098], ["Ti", 0.123, 0.762, 0.827], ["O", 0.0655, 0.7106, 0.6925], ["O", 0.2648, 0.7893, 0.8004], ["O", 0.1678, 0.0159, 0.6887], ["O", 0.1717, 0.9019, 0.8572], ["O", 0.0587, 0.5978, 0.8468], ["O", 0.8648, 0.8583, 0.696], ["O", 0.1737, 0.8667, 0.6454], ["O", 0.2256, 0.082, 0.8116], ["O", 0.3177, 0.1783, 0.9626], ["O", 0.9945, 0.1619, 0.6935], ["O", 0.2715, 0.687, 0.731], ["O", 0.0422, 0.1056, 0.85], ["O", 0.9746, 0.734, 0.8035], ["O", 0.9117, 0.3428, 0.8098], ["O", 0.9971, 0.3244, 0.86], ["O", 0.8656, 0.6859, 0.6476], ["O", 0.3619, 0.1861, 0.6465], ["O", 0.3991, 0.2503, 0.8553], ["Ti", 0.3808, 0.4772, 0.8006], ["O", 0.6794, 0.4572, 0.7052], ["O", 0.5155, 0.4919, 0.649], ["Ti", 0.8136, 0.9752, 0.6765], ["O", 0.796, 0.5401, 0.8396], ["O", 0.6812, 0.8574, 0.6486], ["O", 0.6122, 0.6263, 0.9234], ["Ta", 0.701, 0.5192, 0.9341], ["Ti", 0.9928, 0.8248, 0.674], ["O", 0.5501, 0.8583, 0.7827], ["O", 0.3074, 0.5657, 0.7731], ["O", 0.9101, 0.3726, 0.9078], ["Ta", 0.5355, 0.3631, 0.676], ["O", 0.0262, 0.0321, 0.9617], ["O", 0.6789, 0.9977, 0.7034], ["O", 0.6119, 0.3918, 0.9007], ["O", 0.2672, 0.534, 0.8674], ["O", 0.4941, 0.9827, 0.9627], ["Ta", 0.9672, 0.1989, 0.8222], ["O", 0.4301, 0.9559, 0.7495], ["O", 0.8542, 0.3438, 0.6981], ["O", 0.6799, 0.0345, 0.9132], ["O", 0.462, 0.6525, 0.8235], ["O", 0.5876, 0.861, 0.8567], ["O", 0.5724, 0.5711, 0.8682]]}, "structure_after_r2scan": {"lattice_angstrom": [[9.228, 5.328, 0.0], [-9.228, 5.328, 0.0], [0.0, 0.0, 44.836]], "sites_fractional": [["Si", 0.9981, 0.4953, 0.6103], ["Si", 0.167, 0.8368, 0.6089], ["Si", 0.9968, 0.9957, 0.611], ["Si", 0.1657, 0.3322, 0.6116], ["Si", 0.328, 0.6674, 0.6154], ["Si", 0.338, 0.1691, 0.6101], ["Si", 0.5027, 0.4988, 0.6126], ["Si", 0.6679, 0.8347, 0.6121], ["Si", 0.4981, 0.9993, 0.61], ["Si", 0.6662, 0.3324, 0.6107], ["Si", 0.8387, 0.6677, 0.6114], ["Si", 0.8341, 0.1634, 0.6105], ["C", 0.165, 0.6662, 0.598], ["C", 0.3341, 0.0016, 0.5955], ["C", 0.1669, 0.1652, 0.5983], ["C", 0.3349, 0.5022, 0.5999], ["C", 0.4979, 0.8303, 0.5988], ["C", 0.5016, 0.335, 0.5964], ["C", 0.6685, 0.6668, 0.5989], ["C", 0.8327, 0.9984, 0.5966], ["C", 0.6678, 0.166, 0.5976], ["C", 0.8331, 0.4988, 0.5974], ["C", 0.0, 0.8334, 0.5959], ["C", 0.9997, 0.3307, 0.5962], ["Si", 0.1667, 0.6663, 0.5554], ["Si", 0.3333, 0.0005, 0.5543], ["Si", 0.1665, 0.1661, 0.5555], ["Si", 0.3339, 0.5011, 0.5563], ["Si", 0.4991, 0.8318, 0.5559], ["Si", 0.5002, 0.3338, 0.5548], ["Si", 0.6669, 0.6666, 0.5558], ["Si", 0.8332, 0.9996, 0.5549], ["Si", 0.667, 0.1666, 0.5551], ["Si", 0.8331, 0.4998, 0.5551], ["Si", 0.9997, 0.8333, 0.5545], ["Si", 0.9998, 0.3325, 0.5547], ["C", 0.1667, 0.5, 0.5411], ["C", 0.3333, 0.8333, 0.5411], ["C", 0.1667, 1.0, 0.5411], ["C", 0.3333, 0.3333, 0.5411], ["C", 0.5, 0.6667, 0.5411], ["C", 0.5, 0.1667, 0.5411], ["C", 0.6667, 0.5, 0.5411], ["C", 0.8333, 0.8333, 0.5411], ["C", 0.6667, 1.0, 0.5411], ["C", 0.8333, 0.3333, 0.5411], ["C", 0.0, 0.6667, 0.5411], ["C", 0.0, 0.1667, 0.5411], ["Si", 0.1667, 0.5, 0.4989], ["Si", 0.3333, 0.8333, 0.4989], ["Si", 0.1667, 1.0, 0.4989], ["Si", 0.3333, 0.3333, 0.4989], ["Si", 0.5, 0.6667, 0.4989], ["Si", 0.5, 0.1667, 0.4989], ["Si", 0.6667, 0.5, 0.4989], ["Si", 0.8333, 0.8333, 0.4989], ["Si", 0.6667, 1.0, 0.4989], ["Si", 0.8333, 0.3333, 0.4989], ["Si", 0.0, 0.6667, 0.4989], ["Si", 0.0, 0.1667, 0.4989], ["C", 0.1667, 0.6667, 0.4848], ["C", 0.3333, 0.0, 0.4848], ["C", 0.1667, 0.1667, 0.4848], ["C", 0.3333, 0.5, 0.4848], ["C", 0.5, 0.8333, 0.4848], ["C", 0.5, 0.3333, 0.4848], ["C", 0.6667, 0.6667, 0.4848], ["C", 0.8333, 0.0, 0.4848], ["C", 0.6667, 0.1667, 0.4848], ["C", 0.8333, 0.5, 0.4848], ["C", 0.0, 0.8333, 0.4848], ["C", 0.0, 0.3333, 0.4848], ["Si", 0.1667, 0.6667, 0.4427], ["Si", 0.3333, 0.0, 0.4427], ["Si", 0.1667, 0.1667, 0.4427], ["Si", 0.3333, 0.5, 0.4427], ["Si", 0.5, 0.8333, 0.4427], ["Si", 0.5, 0.3333, 0.4427], ["Si", 0.6667, 0.6667, 0.4427], ["Si", 0.8333, 0.0, 0.4427], ["Si", 0.6667, 0.1667, 0.4427], ["Si", 0.8333, 0.5, 0.4427], ["Si", 0.0, 0.8333, 0.4427], ["Si", 0.0, 0.3333, 0.4427], ["C", 1.0, 0.5, 0.4288], ["C", 0.1667, 0.8333, 0.4288], ["C", 0.0, 0.0, 0.4288], ["C", 0.1667, 0.3333, 0.4288], ["C", 0.3333, 0.6667, 0.4288], ["C", 0.3333, 0.1667, 0.4288], ["C", 0.5, 0.5, 0.4288], ["C", 0.6667, 0.8333, 0.4288], ["C", 0.5, 1.0, 0.4288], ["C", 0.6667, 0.3333, 0.4288], ["C", 0.8333, 0.6667, 0.4288], ["C", 0.8333, 0.1667, 0.4288], ["Si", 1.0, 0.5, 0.3866], ["Si", 0.1667, 0.8333, 0.3866], ["Si", 0.0, 0.0, 0.3866], ["Si", 0.1667, 0.3333, 0.3866], ["Si", 0.3333, 0.6667, 0.3866], ["Si", 0.3333, 0.1667, 0.3866], ["Si", 0.5, 0.5, 0.3866], ["Si", 0.6667, 0.8333, 0.3866], ["Si", 0.5, 1.0, 0.3866], ["Si", 0.6667, 0.3333, 0.3866], ["Si", 0.8333, 0.6667, 0.3866], ["Si", 0.8333, 0.1667, 0.3866], ["C", 0.1667, 0.6667, 0.3725], ["C", 0.3333, 0.0, 0.3725], ["C", 0.1667, 0.1667, 0.3725], ["C", 0.3333, 0.5, 0.3725], ["C", 0.5, 0.8333, 0.3725], ["C", 0.5, 0.3333, 0.3725], ["C", 0.6667, 0.6667, 0.3725], ["C", 0.8333, 0.0, 0.3725], ["C", 0.6667, 0.1667, 0.3725], ["C", 0.8333, 0.5, 0.3725], ["C", 0.0, 0.8333, 0.3725], ["C", 0.0, 0.3333, 0.3725], ["H", 0.1667, 0.6667, 0.3486], ["H", 0.3333, 0.0, 0.3486], ["H", 0.1667, 0.1667, 0.3486], ["H", 0.3333, 0.5, 0.3486], ["H", 0.5, 0.8333, 0.3486], ["H", 0.5, 0.3333, 0.3486], ["H", 0.6667, 0.6667, 0.3486], ["H", 0.8333, 0.0, 0.3486], ["H", 0.6667, 0.1667, 0.3486], ["H", 0.8333, 0.5, 0.3486], ["H", 0.0, 0.8333, 0.3486], ["H", 0.0, 0.3333, 0.3486], ["Si", 0.9975, 0.4985, 0.0016], ["Si", 0.1616, 0.8264, 0.9974], ["Si", 0.0027, 0.0056, 0.9986], ["Si", 0.1713, 0.3367, 0.0009], ["Si", 0.3363, 0.6656, 0.0015], ["Si", 0.3311, 0.1677, 0.9989], ["Si", 0.4997, 0.4985, 0.0026], ["Si", 0.6654, 0.8335, 0.0005], ["Si", 0.4978, 0.9964, 0.9988], ["Si", 0.6659, 0.3364, 0.9996], ["Si", 0.8288, 0.6657, 0.0003], ["Si", 0.8328, 0.1698, 0.9995], ["C", 0.1672, 0.6658, 0.0137], ["C", 0.3299, 0.9977, 0.0113], ["C", 0.1671, 0.1677, 0.0144], ["C", 0.3346, 0.5005, 0.0157], ["C", 0.5002, 0.8344, 0.0148], ["C", 0.4982, 0.3306, 0.0143], ["C", 0.6652, 0.6678, 0.0148], ["C", 0.834, 0.0019, 0.0128], ["C", 0.6641, 0.167, 0.0127], ["C", 0.832, 0.5004, 0.0147], ["C", 0.9992, 0.8348, 0.0121], ["C", 0.0009, 0.3332, 0.0139], ["Si", 0.1669, 0.6669, 0.056], ["Si", 0.3323, 0.9993, 0.055], ["Si", 0.1667, 0.1666, 0.0561], ["Si", 0.3334, 0.5, 0.0569], ["Si", 0.5001, 0.8336, 0.0564], ["Si", 0.4994, 0.3321, 0.0562], ["Si", 0.6664, 0.6671, 0.0565], ["Si", 0.8337, 0.0004, 0.0556], ["Si", 0.6659, 0.1666, 0.0555], ["Si", 0.8327, 0.4999, 0.0563], ["Si", 0.0002, 0.8339, 0.0552], ["Si", 0.0002, 0.333, 0.0561], ["C", 0.1667, 0.5, 0.0701], ["C", 0.3333, 0.8333, 0.0701], ["C", 0.1667, 1.0, 0.0701], ["C", 0.3333, 0.3333, 0.0701], ["C", 0.5, 0.6667, 0.0701], ["C", 0.5, 0.1667, 0.0701], ["C", 0.6667, 0.5, 0.0701], ["C", 0.8333, 0.8333, 0.0701], ["C", 0.6667, 1.0, 0.0701], ["C", 0.8333, 0.3333, 0.0701], ["C", 0.0, 0.6667, 0.0701], ["C", 0.0, 0.1667, 0.0701], ["Si", 0.1667, 0.5, 0.1123], ["Si", 0.3333, 0.8333, 0.1123], ["Si", 0.1667, 1.0, 0.1123], ["Si", 0.3333, 0.3333, 0.1123], ["Si", 0.5, 0.6667, 0.1123], ["Si", 0.5, 0.1667, 0.1123], ["Si", 0.6667, 0.5, 0.1123], ["Si", 0.8333, 0.8333, 0.1123], ["Si", 0.6667, 1.0, 0.1123], ["Si", 0.8333, 0.3333, 0.1123], ["Si", 0.0, 0.6667, 0.1123], ["Si", 0.0, 0.1667, 0.1123], ["C", 0.1667, 0.6667, 0.1264], ["C", 0.3333, 0.0, 0.1264], ["C", 0.1667, 0.1667, 0.1264], ["C", 0.3333, 0.5, 0.1264], ["C", 0.5, 0.8333, 0.1264], ["C", 0.5, 0.3333, 0.1264], ["C", 0.6667, 0.6667, 0.1264], ["C", 0.8333, 0.0, 0.1264], ["C", 0.6667, 0.1667, 0.1264], ["C", 0.8333, 0.5, 0.1264], ["C", 0.0, 0.8333, 0.1264], ["C", 0.0, 0.3333, 0.1264], ["Si", 0.1667, 0.6667, 0.1685], ["Si", 0.3333, 0.0, 0.1685], ["Si", 0.1667, 0.1667, 0.1685], ["Si", 0.3333, 0.5, 0.1685], ["Si", 0.5, 0.8333, 0.1685], ["Si", 0.5, 0.3333, 0.1685], ["Si", 0.6667, 0.6667, 0.1685], ["Si", 0.8333, 0.0, 0.1685], ["Si", 0.6667, 0.1667, 0.1685], ["Si", 0.8333, 0.5, 0.1685], ["Si", 0.0, 0.8333, 0.1685], ["Si", 0.0, 0.3333, 0.1685], ["C", 1.0, 0.5, 0.1824], ["C", 0.1667, 0.8333, 0.1824], ["C", 0.0, 0.0, 0.1824], ["C", 0.1667, 0.3333, 0.1824], ["C", 0.3333, 0.6667, 0.1824], ["C", 0.3333, 0.1667, 0.1824], ["C", 0.5, 0.5, 0.1824], ["C", 0.6667, 0.8333, 0.1824], ["C", 0.5, 1.0, 0.1824], ["C", 0.6667, 0.3333, 0.1824], ["C", 0.8333, 0.6667, 0.1824], ["C", 0.8333, 0.1667, 0.1824], ["Si", 1.0, 0.5, 0.2246], ["Si", 0.1667, 0.8333, 0.2246], ["Si", 0.0, 0.0, 0.2246], ["Si", 0.1667, 0.3333, 0.2246], ["Si", 0.3333, 0.6667, 0.2246], ["Si", 0.3333, 0.1667, 0.2246], ["Si", 0.5, 0.5, 0.2246], ["Si", 0.6667, 0.8333, 0.2246], ["Si", 0.5, 1.0, 0.2246], ["Si", 0.6667, 0.3333, 0.2246], ["Si", 0.8333, 0.6667, 0.2246], ["Si", 0.8333, 0.1667, 0.2246], ["C", 0.1667, 0.6667, 0.2387], ["C", 0.3333, 0.0, 0.2387], ["C", 0.1667, 0.1667, 0.2387], ["C", 0.3333, 0.5, 0.2387], ["C", 0.5, 0.8333, 0.2387], ["C", 0.5, 0.3333, 0.2387], ["C", 0.6667, 0.6667, 0.2387], ["C", 0.8333, 0.0, 0.2387], ["C", 0.6667, 0.1667, 0.2387], ["C", 0.8333, 0.5, 0.2387], ["C", 0.0, 0.8333, 0.2387], ["C", 0.0, 0.3333, 0.2387], ["H", 0.1667, 0.6667, 0.2626], ["H", 0.3333, 0.0, 0.2626], ["H", 0.1667, 0.1667, 0.2626], ["H", 0.3333, 0.5, 0.2626], ["H", 0.5, 0.8333, 0.2626], ["H", 0.5, 0.3333, 0.2626], ["H", 0.6667, 0.6667, 0.2626], ["H", 0.8333, 0.0, 0.2626], ["H", 0.6667, 0.1667, 0.2626], ["H", 0.8333, 0.5, 0.2626], ["H", 0.0, 0.8333, 0.2626], ["H", 0.0, 0.3333, 0.2626], ["Ta", 0.7737, 0.5529, 0.8065], ["O", 0.9756, 0.9723, 0.6474], ["O", 0.6723, 0.2187, 0.8575], ["Ti", 0.8679, 0.3434, 0.8522], ["O", 0.7586, 0.7189, 0.8078], ["Ta", 0.5894, 0.342, 0.8604], ["O", 0.4473, 0.7097, 0.9126], ["O", 0.1418, 0.7936, 0.9609], ["O", 0.3868, 0.3334, 0.7763], ["O", 0.1457, 0.4691, 0.6985], ["O", 0.6642, 0.3544, 0.9631], ["O", 0.1994, 0.2983, 0.8154], ["O", 0.9808, 0.4426, 0.7491], ["O", 0.2816, 0.3795, 0.9138], ["Ti", 0.3382, 0.0058, 0.6687], ["O", 0.0219, 0.2158, 0.9172], ["O", 0.1983, 0.0703, 0.7448], ["O", 0.5811, 0.4067, 0.8174], ["O", 0.352, 0.3088, 0.6974], ["O", 0.6614, 0.2061, 0.7429], ["O", 0.1574, 0.291, 0.7417], ["Ti", 0.2288, 0.6799, 0.6905], ["O", 0.6574, 0.333, 0.6473], ["O", 0.357, 0.6612, 0.9652], ["O", 0.489, 0.154, 0.6949], ["O", 0.1992, 0.3501, 0.9647], ["Ta", 0.1733, 0.1762, 0.9361], ["Ti", 0.3726, 0.7522, 0.7729], ["Ti", 0.1562, 0.4649, 0.7422], ["O", 0.991, 0.4685, 0.6465], ["Ta", 0.5466, 0.0297, 0.7184], ["O", 0.1485, 0.3284, 0.6475], ["Ti", 0.8383, 0.1869, 0.9231], ["O", 0.1822, 0.0791, 0.9017], ["O", 0.1481, 0.5631, 0.9164], ["Ta", 0.1972, 0.0396, 0.8578], ["O", 0.3049, 0.6716, 0.6519], ["Ta", 0.5051, 0.626, 0.8757], ["O", 0.8324, 0.1838, 0.9633], ["Ta", 0.2095, 0.1547, 0.7827], ["O", 0.6582, 0.834, 0.9637], ["O", 0.4772, 0.9996, 0.6457], ["Ta", 0.7906, 0.3928, 0.7326], ["O", 0.5009, 0.4917, 0.9658], ["Ta", 0.9932, 0.3263, 0.672], ["O", 0.0071, 0.092, 0.7859], ["Ti", 0.041, 0.6291, 0.937], ["Ti", 0.3895, 0.5377, 0.9402], ["O", 0.8742, 0.5852, 0.9166], ["O", 0.8077, 0.6516, 0.9646], ["O", 0.368, 0.8841, 0.6963], ["O", 0.7705, 0.9951, 0.8217], ["Ta", 0.1233, 0.4127, 0.89], ["Ti", 0.6444, 0.7955, 0.8186], ["O", 0.8445, 0.1573, 0.6476], ["Ti", 0.5521, 0.8737, 0.938], ["O", 0.7709, 0.497, 0.7666], ["O", 0.9866, 0.495, 0.9651], ["Ta", 0.1738, 0.1668, 0.7109], ["Ti", 0.1324, 0.6951, 0.834], ["O", 0.0728, 0.7017, 0.6923], ["O", 0.2822, 0.7541, 0.8071], ["O", 0.1687, 0.0047, 0.6892], ["O", 0.1714, 0.8529, 0.8592], ["O", 0.0696, 0.5305, 0.8574], ["O", 0.8681, 0.8486, 0.6958], ["O", 0.1735, 0.8641, 0.6453], ["O", 0.2361, 0.0519, 0.8127], ["O", 0.3169, 0.174, 0.962], ["O", 0.9977, 0.1529, 0.6933], ["O", 0.2779, 0.668, 0.7331], ["O", 0.0296, 0.0396, 0.8481], ["O", 0.9874, 0.6593, 0.81], ["O", 0.896, 0.2872, 0.8149], ["O", 0.0056, 0.263, 0.8607], ["O", 0.8683, 0.6798, 0.6475], ["O", 0.363, 0.1776, 0.647], ["O", 0.3876, 0.2062, 0.8592], ["Ti", 0.3641, 0.4518, 0.8022], ["O", 0.6757, 0.4436, 0.7056], ["O", 0.5145, 0.4829, 0.6494], ["Ti", 0.8187, 0.9657, 0.676], ["O", 0.8041, 0.4792, 0.8457], ["O", 0.6821, 0.8504, 0.6486], ["O", 0.5711, 0.5829, 0.9176], ["Ta", 0.6856, 0.5001, 0.9344], ["Ti", 0.9968, 0.8159, 0.6738], ["O", 0.5485, 0.7879, 0.7841], ["O", 0.2864, 0.5349, 0.777], ["O", 0.8907, 0.3416, 0.8981], ["Ta", 0.5331, 0.3507, 0.6757], ["O", 0.0239, 0.0357, 0.9619], ["O", 0.6834, 0.9898, 0.7029], ["O", 0.6102, 0.3543, 0.9039], ["O", 0.2981, 0.5167, 0.8685], ["O", 0.4945, 0.9744, 0.9624], ["Ta", 0.9571, 0.147, 0.8224], ["O", 0.4555, 0.9315, 0.7525], ["O", 0.8538, 0.3305, 0.6981], ["O", 0.6844, 0.0121, 0.9135], ["O", 0.4785, 0.6044, 0.8279], ["O", 0.6232, 0.8089, 0.8612], ["O", 0.6055, 0.5318, 0.8666]]}, "definitions": "The barrier for holes is the channel's valence edge less the insulator's, and that for electrons is the insulator's conduction edge less the channel's. By our own rule, the glass's valence edge passes over one filled level for every 20 anions, which in oxides usually puts it 0.2 to 0.7 eV under the highest, and with nitrogen can put it further. Its conduction edge passes over up to as many empty levels that are spread over fewer than ten atoms.", "run_times": ["r²SCAN and HSE06 on the channel's crystal (8 atoms): 8 s on 16 vCPUs (Intel Xeon).", "melt, quench and vibrations of the glass with PET-MAD, 6 runs (104 atoms): 1,567 to 2,513 s each on 4 vCPUs (AMD EPYC).", "r²SCAN relaxation of the glass in the DFT code, 6 runs (104 atoms): 155 to 322 s each on 16 vCPUs (AMD EPYC, Intel Xeon).", "levels of the glass in the DFT code, once with HSE06 and twice with dielectric-dependent PBE0, 6 runs (104 atoms): 269 to 443 s each on 16 vCPUs (AMD EPYC, Intel Xeon).", "melt and quench of the insulator on the channel with PET-MAD, 10 runs (271 atoms): 1,381 to 6,287 s each on 16 vCPUs (AMD EPYC).", "r²SCAN relaxation of the stack in the DFT code, 10 runs (367 atoms): 197 to 466 s each on 16 vCPUs (AMD EPYC, Intel Xeon)."]}